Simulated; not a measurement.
{"formula": "Sc2CoPt9", "space_group": "P4/mmm", "property": "relaxed structure and formation energy", "method": {"name": "r²SCAN", "program": "our DFT code", "known_error": "On magnetic metals in our tests, it missed measured formation enthalpies by 0.08 eV per atom and volumes by 2% on average. Its competing phases and elements may have used any of our builds. Put on one zero, their energies agreed within 0.13 meV per atom in nine of ten, but about one magnetic run in fifty ended in another state."}, "notes": ["A learned potential took the relaxation's first steps, and DFT finished it. No distortion of lower symmetry was looked for, except any that an order of spins or orbitals brings, so the crystal may be unstable against one.", "The values with spin–orbit coupling rest on a further run, with no atom moved and the spins started along c. All the others leave it out. In our tests on six compounds, our DFT code and VASP differed by 0.01 eV per atom on average in the coupling's effect on the formation energy.", "The hull is built from a list of measured and predicted phases of these elements, in the same method. Most of those were relaxed by a learned potential and then loosely by DFT, which in a few left the potential's cell as it was.", "In our tests the cohesive energies of 22 transition metals missed by 0.4 eV per atom on average, and a compound carries its elements' errors in proportion.", "The states at the Fermi level are averaged over about 0.1 eV.", "A label such as Pt1 counts that element's sites, in the structure's order.", "The formation energy is relative to hcp Sc (ferromagnetic in r²SCAN, unlike the real metal; the moments lower that metal by about 40 meV per Sc atom), ferromagnetic fcc Co (lower in r²SCAN than its usual form) and fcc Pt.", "Our list of phases has no other structure of this formula, so none was compared.", "r²SCAN puts the magnetic metals Cr, Fe and Co too low in energy beside many of their compounds, so one that has been made can seem unstable, most of all where that element is among its competing phases. In our tests, the formation energies of CoSb, Co₂P, Zr₂Co, HfCo₂, FeGe, FeSi and Cr₃Si lay about 0.1 to 0.2 eV per atom above measured ones, but those of Pt's alloys with Cr or Fe (CrPt₃, FePt, FePt₃ and Fe₃Pt) lay about as far below.", "r²SCAN can give a metal moments that are too large, or that the real one lacks, and can choose the wrong order."], "values": {"formation_energy_eV_per_atom": -0.775, "energy_above_hull_meV_per_atom": 14, "cohesive_energy_eV_per_atom": 6.1, "band_gap_eV": 0.0, "states_at_fermi_level_per_eV_per_atom": 0.72, "unenhanced_sommerfeld_coefficient_mJ_per_K2_per_mol_of_atoms": 1.69, "density_g_per_cm3": 17.18, "volume_Å3_per_atom": 15.34, "magnetic_order": "antiferromagnetic", "kind_of_order_is_decided_in_this_method": true, "net_moment_μB_per_formula_unit": 0.0, "formation_energy_with_spin_orbit_eV_per_atom": -0.748, "band_gap_with_spin_orbit_eV": 0.0, "states_at_fermi_level_with_spin_orbit_per_eV_per_atom": 0.73, "dimensions_of_bonding": 3, "is_polar": false, "nearest_neighbours_Å": {"Co–Pt": 2.74, "Pt–Pt": 2.74, "Sc–Pt": 2.79}, "neighbours": {"Sc": "12 Pt (4 at 2.79, 4 at 2.81 and 4 at 2.82 Å) [cuboctahedron]", "Co": "12 Pt (8 at 2.74 and 4 at 2.79 Å) [cuboctahedron]", "Pt1": "8 Pt at 2.74 Å and 4 Co at 2.79 Å [cuboctahedron]", "Pt2": "8 Pt (4 at 2.79 and 4 at 2.81 Å) and 4 Sc at 2.81 Å [cuboctahedron]", "Pt3": "4 Sc at 2.79 Å and 8 Pt (4 at 2.81 and 4 at 2.82 Å) [cuboctahedron]", "Pt4": "2 Co at 2.74 Å, 8 Pt (2 at 2.74, 4 at 2.79 and 2 at 2.82 Å) and 2 Sc at 2.82 Å [cuboctahedron]"}, "shortest_distances_of_other_pairs_Å": {"Sc–Co": 3.92, "Sc–Sc": 3.94, "Co–Co": 3.94}, "lowest_mixture_of_other_formulas": [{"formula": "ScPt3", "space_group": "Pm-3m", "share_of_atoms": 0.667, "formation_energy_eV_per_atom": -1.119, "structure_is_from": "the Materials Project"}, {"formula": "Co2Pt7", "space_group": "Fmmm", "share_of_atoms": 0.25, "formation_energy_eV_per_atom": -0.123, "structure_is_by_analogy": true}, {"formula": "CoPt2", "space_group": "I4/mmm", "share_of_atoms": 0.083, "formation_energy_eV_per_atom": -0.152, "structure_is_from": "Alexandria"}], "energy_above_that_mixture_meV_per_atom": 14}, "structure": {"cell": {"a": 3.943, "c": 11.845}, "sites": [["Sc", "2g", 0, 0, 0.3306], ["Co", "1a", 0, 0, 0], ["Pt", "1c", 0.5, 0.5, 0], ["Pt", "2e", 0, 0.5, 0.5], ["Pt", "2h", 0.5, 0.5, 0.3307], ["Pt", "4i", 0, 0.5, 0.1606]], "relaxed_in": "r²SCAN", "before_relaxation": {"source": "a calculated one from the Alexandria database", "space_group": "P4/mmm", "cell": {"a": 3.97, "c": 11.92}, "sites": [["Sc", "2g", 0, 0, 0.3304], ["Co", "1a", 0, 0, 0], ["Pt", "1c", 0.5, 0.5, 0], ["Pt", "2e", 0, 0.5, 0.5], ["Pt", "2h", 0.5, 0.5, 0.3303], ["Pt", "4i", 0, 0.5, 0.1596]]}}, "run_times": {"relaxation_and_ground_state": ["The learned potential PET-OMat, first guess at the structure, which DFT may not use (12 atoms): 10 s on 4 vCPUs (AMD EPYC).", "Our DFT code, r²SCAN single point, 3 runs (12 atoms): from 18 s (256 k-points, light settings) to 34 s (256 k-points, spin-polarised, light settings) on 4 vCPUs (Intel Xeon), summing to 85 s.", "Our DFT code, r²SCAN single point, 9 runs (spin-polarised): from 19 s (24 atoms, 128 k-points, light settings) to 97 s (48 atoms, 64 k-points, light settings) on 16 vCPUs (Intel Xeon), summing to 7.0 min.", "Our DFT code, r²SCAN relaxation, 4 runs (spin-polarised): from 19 s (12 atoms, 196 k-points, 5 steps) to 74 s (24 atoms, 324 k-points, 4 steps) on 16 vCPUs (Intel Xeon), summing to 2.6 min.", "Our DFT code, r²SCAN single point with band energies (24 atoms, 324 k-points, bands at 77 k-points, spin-polarised): 2.9 min on 16 vCPUs (Intel Xeon).", "Our DFT code, r²SCAN single point with density of states (24 atoms, 98 k-points, 784-point k-mesh for the density of states, spin-polarised): 89 s on 16 vCPUs (Intel Xeon).", "Our DFT code, r²SCAN+SOC single point with density of states (24 atoms, 98 k-points, 784-point k-mesh for the density of states): 6.6 min on 16 vCPUs (Intel Xeon).", "Together these used 5.6 vCPU-hours."]}}